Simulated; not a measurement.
{"material": "TaB on GaAs(001)", "family": "metallic compounds on III–V and II–VI semiconductors", "design": {"semiconductor": "GaAs", "face": "(001)", "contact": "TaB"}, "name": "TaB on GaAs(001)", "semiconductor": "GaAs", "semiconductor_face": "(001)", "contact": "TaB", "contact_structure": "relaxed from COD 2310099", "contact_space_group": "Cmcm", "spin": "none, so any magnetic order is left out", "terminating_element": null, "segregated_element": null, "method": "Periodic cells of alternating semiconductor and contact, each with two interfaces and its own orientation of the contact, which takes the strain. The learned potential PET-MAD chose each cell's endings and arrangement. Our DFT code then relaxed all but the semiconductor's middle in r²SCAN (PAW, 480 eV). A barrier joins r²SCAN's Fermi level to the bulk's HSE06 band edges through the electrostatic potential in that middle, with spin–orbit coupling in the valence edge. It and the interface energy are means of the cell's two interfaces. The interface energy is against the bulk semiconductor and the strained contact, whose strain energy is the learned potential's, at the chemical potentials given, which are in the middle of any range that is left free, and against the pure element for any added atoms. That with no reservoir has each cell at the potentials that favour it least, of those that the two crystals allow. A relaxation has settled once its forces are under 0.12 eV/Å and the next step promises under 0.03 eV, or once they are under 0.35 eV/Å and two steps have gained under 0.03 eV.", "check_against_measurements": {"summary": "This method failed its comparison with measurements on such contacts. Against 47 published barriers of cleanly laid contacts on III–V crystals, nearly all pure metals and two on an antimony-covered face, it was 0.30 eV off (root mean square), and 0.19 eV too low on average. The difference between two contacts on one crystal was 0.22 eV off, which is worse than the 0.17 eV of predicting none, though the difference between two semiconductors under one metal did beat that. These compounds, the ordered alloys and interface energies are unchecked. So these values are this method's, and aren't known to be a real contact's.", "properties": {}}, "notes": ["with one cell, the barrier is that of the arrangement found, and another search could give a different one", "arsenic's chemical potential is against its layers as r²SCAN relaxed them, which lie much further apart than in grey arsenic", "every interface is clean and at 0 K; the search lets the outer 3 to 4 Å of each crystal mix, which for a reactive metal can take up most or all of the contact, as that may be only 11 Å thick", "the search is short and can miss the lowest arrangement, and the barriers have no image lowering or band bending", "the k-mesh is shifted to leave out the zone's centre, so states at a band's very edge aren't sampled; a negative barrier means that the Fermi level lies in the band, and its size is rough", "VASP supplied the band edges' small steps from the k-mesh to the true extrema, and the spin–orbit shift"], "caution": "Some of these results are doubtful; see the notes after them.", "electron_barrier_eV": 0.75, "hole_barrier_eV": 0.47, "hse06_band_gap_eV": 1.23, "interface_energy_J_per_m2": 2.01, "interface_energy_with_no_reservoir_J_per_m2": 2.28, "values_are": "means over the cells", "cells_without_a_result": 0, "barrier_standard_error_eV": 0.14, "barrier_standard_error_is": "from the 0.14 eV by which such a contact's cells usually scatter", "chemical_potentials_against_the_elements_eV": {"Ga": -0.45, "As": -0.45, "Ta": -0.88, "B": -0.88}, "cells": [{"contact_face": "(010)", "contact_strains_percent": [0.5, -3.3], "area_angstrom2": 80.4, "formula": "As47B48Ga41Ta48", "electron_barrier_eV": 0.75, "hole_barrier_eV": 0.47, "interface_energy_J_per_m2": 2.01, "rough_electron_barriers_at_the_semiconductors_upper_and_lower_faces_from_the_field_in_its_middle_eV": [0.82, 0.69], "k_mesh": [4, 4, 1], "largest_force_eV_per_angstrom": 0.069, "relaxation_settled": true, "thickest_mixed_layer_angstrom": 0.0, "contact_atoms": 96, "contact_atoms_over_3.6_angstrom_from_the_semiconductors": 65, "structure_from_the_learned_potential": {"lattice_angstrom": [[4.01, 8.019, 0.0], [-8.019, 4.01, 0.0], [2.497, 3.517, 37.915]], "species": ["Ta", "Ta", "Ta", "Ta", "Ta", "Ta", "Ta", "Ta", "B", "B", "B", "B", "B", "B", "B", "B", "B", "B", "B", "B", "B", "B", "B", "B", "Ta", "Ta", "Ta", "Ta", "Ta", "Ta", "Ta", "Ta", "As", "As", "As", "Ga", "As", "As", "As", "Ga", "Ga", "Ga", "Ga", "Ga", "As", "As", "As", "As", "As", "Ga", "Ga", "Ga", "Ga", "Ga", "As", "As", "As", "As", "As", "Ga", "Ga", "Ga", "Ga", "Ga", "As", "As", "As", "As", "As", "Ga", "Ga", "Ga", "Ga", "Ga", "As", "As", "As", "As", "As", "Ga", "Ga", "Ga", "Ga", "Ga", "As", "As", "As", "As", "As", "Ga", "Ga", "Ga", "Ga", "Ga", "As", "As", "As", "As", "As", "Ga", "Ga", "Ga", "Ga", "Ga", "As", "As", "As", "As", "As", "Ga", "Ga", "Ga", "Ga", "Ga", "As", "As", "As", "As", "As", "As", "Ta", "Ta", "Ta", "Ta", "Ta", "Ta", "Ta", "Ta", "B", "B", "B", "B", "B", "B", "B", "B", "B", "B", "B", "B", "B", "B", "B", "B", "Ta", "Ta", "Ta", "Ta", "Ta", "Ta", "Ta", "Ta", "Ta", "Ta", "Ta", "Ta", "Ta", "Ta", "Ta", "Ta", "B", "B", "B", "B", "B", "B", "B", "B", "B", "B", "B", "B", "B", "B", "B", "B", "Ta", "Ta", "Ta", "Ta", "Ta", "Ta", "Ta", "Ta"], "cartesian_positions_angstrom": [[3.507, 7.522, -15.969], [-3.496, 8.52, -15.968], [1.515, 3.508, -15.959], [-5.516, 4.515, -15.96], [0.511, 6.517, -15.955], [-0.501, 9.525, -15.954], [-1.503, 2.513, -15.952], [-2.496, 5.51, -15.95], [-4.499, 6.53, -15.208], [0.501, 1.492, -15.208], [2.515, 5.505, -15.195], [-2.505, 10.537, -15.192], [-0.494, 4.514, -15.184], [-3.506, 3.509, -15.186], [1.5, 8.52, -15.179], [-1.488, 7.522, -15.176], [-4.004, 10.026, -14.293], [1.018, 4.999, -14.268], [-5.017, 3.024, -14.268], [0.006, 8.02, -14.238], [-6.01, 6.016, -14.216], [-2.965, 7.025, -14.209], [-1.034, 0.998, -14.211], [-1.999, 4.012, -14.158], [-4.009, 5.043, -13.428], [0.008, 2.98, -13.427], [2.037, 6.987, -13.398], [-2.021, 9.054, -13.395], [-0.987, 5.996, -13.365], [-3.013, 2.03, -13.368], [-4.929, 8.02, -13.345], [-7.088, 4.014, -13.343], [1.015, 4.912, -11.938], [-5.014, 3.112, -11.936], [0.016, 8.025, -11.923], [-2.004, 4.012, -11.838], [-4.0, 10.028, -11.641], [-4.253, 6.449, -11.251], [0.228, 1.575, -11.247], [-2.013, 1.796, -10.279], [-2.001, 6.233, -10.315], [-2.146, 10.16, -9.843], [2.16, 5.868, -9.847], [-6.018, 6.01, -9.71], [-2.007, 4.009, -8.708], [-1.946, 8.047, -8.604], [1.952, 7.977, -8.597], [-6.015, 7.99, -8.351], [-6.014, 4.03, -8.35], [-0.12, 4.036, -7.125], [-3.89, 3.979, -7.123], [0.001, 8.015, -7.105], [3.937, 8.03, -7.069], [-3.934, 8.003, -7.074], [-3.988, 1.992, -5.682], [-3.98, 5.986, -5.683], [-4.009, 10.02, -5.673], [-0.028, 2.029, -5.683], [-0.022, 6.02, -5.681], [2.005, 6.015, -4.253], [-2.005, 2.005, -4.253], [-2.005, 6.015, -4.253], [-2.005, 10.024, -4.253], [-6.015, 6.015, -4.253], [2.005, 8.019, -2.835], [-2.005, 4.01, -2.835], [-2.005, 8.019, -2.835], [-6.015, 4.01, -2.835], [2.005, 4.01, -2.835], [-4.01, 8.019, -1.418], [4.01, 8.019, -1.418], [0.0, 4.01, -1.418], [0.0, 8.019, -1.418], [-4.01, 4.01, -1.418], [-4.01, 10.024, 0.0], [0.0, 2.005, 0.0], [0.0, 6.015, 0.0], [-4.01, 2.005, 0.0], [-4.01, 6.015, 0.0], [-2.005, 6.015, 1.418], [-2.005, 10.024, 1.418], [-6.015, 6.015, 1.418], [2.005, 6.015, 1.418], [-2.005, 2.005, 1.418], [-2.005, 8.019, 2.835], [-6.015, 4.01, 2.835], [2.005, 4.01, 2.835], [2.005, 8.019, 2.835], [-2.005, 4.01, 2.835], [0.0, 4.01, 4.253], [0.0, 8.019, 4.253], [-4.01, 4.01, 4.253], [-4.01, 8.019, 4.253], [0.0, 0.0, 4.253], [0.036, 6.048, 5.678], [-4.034, 1.977, 5.683], [-4.01, 6.015, 5.667], [-3.986, 10.05, 5.684], [-0.04, 1.971, 5.677], [-6.04, 5.903, 7.055], [-1.982, 6.133, 7.059], [2.044, 6.154, 7.118], [-2.048, 1.87, 7.12], [-2.005, 10.026, 7.147], [-2.021, 4.015, 8.269], [-6.005, 8.016, 8.269], [-6.121, 3.964, 8.632], [-1.902, 8.07, 8.639], [2.002, 8.019, 8.778], [-0.005, 4.01, 9.556], [-3.95, 4.153, 9.725], [-4.076, 7.888, 9.725], [3.984, 7.979, 10.411], [0.033, 8.057, 10.421], [-0.516, 5.743, 11.074], [0.505, 2.277, 11.077], [-4.014, 6.019, 11.478], [-5.125, 9.132, 11.685], [-2.901, 2.912, 11.69], [-2.011, 10.034, 11.731], [-2.013, 5.07, 13.126], [-6.015, 6.973, 13.126], [0.013, 9.032, 13.158], [-4.031, 11.033, 13.16], [-3.06, 8.02, 13.174], [-4.97, 4.025, 13.178], [0.955, 6.032, 13.181], [-0.964, 2.006, 13.186], [2.0, 8.027, 13.961], [-0.005, 4.017, 13.99], [-1.025, 7.05, 13.995], [-7.004, 4.994, 13.996], [-2.009, 10.031, 14.015], [-5.034, 9.02, 14.047], [-2.996, 3.025, 14.048], [-4.015, 6.023, 14.084], [-3.522, 9.533, 14.948], [-4.508, 2.512, 14.949], [1.496, 4.51, 14.957], [-1.508, 3.528, 14.959], [-2.517, 6.528, 14.984], [-5.514, 5.518, 14.986], [0.492, 7.535, 14.991], [-0.503, 0.501, 14.993], [-0.511, 5.527, 15.734], [0.5, 2.511, 15.734], [-1.515, 8.534, 15.736], [-6.514, 3.512, 15.737], [2.496, 6.525, 15.744], [-2.507, 1.512, 15.744], [-4.521, 7.529, 15.756], [-3.508, 4.519, 15.756], [-0.505, 0.509, 17.575], [-3.514, 9.533, 17.579], [-4.514, 2.514, 17.58], [0.494, 7.529, 17.577], [1.494, 4.522, 17.582], [-5.519, 5.521, 17.584], [-2.51, 6.528, 17.585], [-1.505, 3.518, 17.582], [2.5, 6.526, 18.329], [-4.516, 7.529, 18.331], [-1.508, 8.53, 18.331], [-0.505, 5.525, 18.332], [0.496, 2.515, 18.329], [-6.52, 3.516, 18.328], [-3.512, 4.519, 18.332], [-2.51, 1.512, 18.33], [-4.015, 11.036, 19.367], [-3.012, 8.032, 19.37], [-0.004, 9.031, 19.37], [0.996, 6.027, 19.371], [-6.021, 7.028, 19.368], [-5.015, 4.018, 19.369], [-2.009, 5.022, 19.37], [-1.006, 2.013, 19.368], [-5.019, 9.034, 20.116], [-4.013, 6.025, 20.113], [-1.007, 7.029, 20.12], [-0.006, 4.02, 20.118], [-7.021, 5.022, 20.112], [-2.006, 10.034, 20.117], [-3.008, 3.016, 20.118], [2.002, 8.03, 20.118]]}, "structure_relaxed_in_r2scan": {"lattice_angstrom": [[4.01, 8.019, 0.0], [-8.019, 4.01, 0.0], [2.497, 3.512, 38.009]], "species": ["Ta", "Ta", "Ta", "Ta", "Ta", "Ta", "Ta", "Ta", "B", "B", "B", "B", "B", "B", "B", "B", "B", "B", "B", "B", "B", "B", "B", "B", "Ta", "Ta", "Ta", "Ta", "Ta", "Ta", "Ta", "Ta", "As", "As", "As", "Ga", "As", "As", "As", "Ga", "Ga", "Ga", "Ga", "Ga", "As", "As", "As", "As", "As", "Ga", "Ga", "Ga", "Ga", "Ga", "As", "As", "As", "As", "As", "Ga", "Ga", "Ga", "Ga", "Ga", "As", "As", "As", "As", "As", "Ga", "Ga", "Ga", "Ga", "Ga", "As", "As", "As", "As", "As", "Ga", "Ga", "Ga", "Ga", "Ga", "As", "As", "As", "As", "As", "Ga", "Ga", "Ga", "Ga", "Ga", "As", "As", "As", "As", "As", "Ga", "Ga", "Ga", "Ga", "Ga", "As", "As", "As", "As", "As", "Ga", "Ga", "Ga", "Ga", "Ga", "As", "As", "As", "As", "As", "As", "Ta", "Ta", "Ta", "Ta", "Ta", "Ta", "Ta", "Ta", "B", "B", "B", "B", "B", "B", "B", "B", "B", "B", "B", "B", "B", "B", "B", "B", "Ta", "Ta", "Ta", "Ta", "Ta", "Ta", "Ta", "Ta", "Ta", "Ta", "Ta", "Ta", "Ta", "Ta", "Ta", "Ta", "B", "B", "B", "B", "B", "B", "B", "B", "B", "B", "B", "B", "B", "B", "B", "B", "Ta", "Ta", "Ta", "Ta", "Ta", "Ta", "Ta", "Ta"], "cartesian_positions_angstrom": [[3.498, 7.523, -16.009], [-3.495, 8.522, -16.004], [1.513, 3.504, -16.002], [-5.518, 4.521, -16.0], [0.502, 6.523, -16.02], [-0.496, 9.52, -16.024], [-1.504, 2.505, -15.992], [-2.504, 5.52, -15.99], [-4.501, 6.538, -15.209], [0.493, 1.488, -15.208], [2.505, 5.52, -15.232], [-2.502, 10.525, -15.234], [-0.501, 4.524, -15.221], [-3.505, 3.5, -15.226], [1.494, 8.516, -15.201], [-1.491, 7.527, -15.195], [-4.009, 10.029, -14.327], [1.012, 5.005, -14.317], [-5.018, 3.018, -14.32], [0.004, 8.023, -14.294], [-6.014, 6.018, -14.254], [-2.968, 7.027, -14.217], [-1.04, 0.997, -14.22], [-2.004, 4.011, -14.246], [-4.033, 5.039, -13.439], [0.027, 2.985, -13.437], [1.993, 6.986, -13.403], [-1.993, 9.062, -13.4], [-0.964, 6.009, -13.378], [-3.042, 2.013, -13.384], [-4.948, 8.043, -13.366], [-7.078, 3.992, -13.364], [1.026, 4.861, -11.888], [-5.032, 3.16, -11.891], [-0.006, 8.022, -11.81], [-2.006, 4.008, -11.874], [-4.011, 10.03, -11.68], [-4.262, 6.518, -11.258], [0.263, 1.509, -11.255], [-1.926, 1.903, -10.261], [-2.065, 6.124, -10.277], [-2.12, 10.098, -9.833], [2.132, 5.935, -9.829], [-6.006, 6.015, -9.724], [-2.004, 4.014, -8.687], [-1.952, 7.996, -8.575], [1.949, 8.04, -8.576], [-6.007, 8.012, -8.346], [-6.02, 4.015, -8.352], [-0.087, 4.05, -7.098], [-3.923, 3.968, -7.098], [-0.001, 8.02, -7.094], [3.942, 8.04, -7.065], [-3.94, 7.999, -7.061], [-3.991, 1.989, -5.663], [-3.984, 5.983, -5.673], [-4.009, 10.025, -5.669], [-0.026, 2.035, -5.674], [-0.018, 6.031, -5.664], [2.005, 6.015, -4.253], [-2.005, 2.005, -4.253], [-2.005, 6.015, -4.253], [-2.005, 10.024, -4.253], [-6.015, 6.015, -4.253], [2.005, 8.019, -2.835], [-2.005, 4.01, -2.835], [-2.005, 8.019, -2.835], [-6.015, 4.01, -2.835], [2.005, 4.01, -2.835], [-4.01, 8.019, -1.418], [4.01, 8.019, -1.418], [0.0, 4.01, -1.418], [0.0, 8.019, -1.418], [-4.01, 4.01, -1.418], [-4.01, 10.024, 0.0], [0.0, 2.005, 0.0], [0.0, 6.015, 0.0], [-4.01, 2.005, 0.0], [-4.01, 6.015, 0.0], [-2.005, 6.015, 1.418], [-2.005, 10.024, 1.418], [-6.015, 6.015, 1.418], [2.005, 6.015, 1.418], [-2.005, 2.005, 1.418], [-2.005, 8.019, 2.835], [-6.015, 4.01, 2.835], [2.005, 4.01, 2.835], [2.005, 8.019, 2.835], [-2.005, 4.01, 2.835], [0.0, 4.01, 4.253], [0.0, 8.019, 4.253], [-4.01, 4.01, 4.253], [-4.01, 8.019, 4.253], [0.0, 0.0, 4.253], [0.044, 6.045, 5.665], [-4.027, 1.984, 5.67], [-4.008, 6.015, 5.664], [-3.991, 10.045, 5.671], [-0.042, 1.975, 5.666], [-6.044, 5.911, 7.046], [-1.972, 6.122, 7.045], [2.045, 6.147, 7.112], [-2.045, 1.871, 7.111], [-2.003, 10.025, 7.118], [-2.012, 4.018, 8.267], [-6.004, 8.013, 8.274], [-6.124, 3.961, 8.601], [-1.891, 8.071, 8.604], [2.001, 8.019, 8.759], [-0.001, 4.006, 9.596], [-3.962, 4.124, 9.713], [-4.052, 7.912, 9.72], [3.985, 7.944, 10.39], [0.023, 8.092, 10.405], [-0.513, 5.776, 11.095], [0.503, 2.235, 11.099], [-4.014, 6.018, 11.486], [-5.152, 9.124, 11.681], [-2.882, 2.917, 11.678], [-2.017, 10.034, 11.704], [-2.039, 5.063, 13.154], [-5.989, 6.975, 13.156], [0.022, 9.041, 13.169], [-4.044, 11.024, 13.171], [-3.067, 8.026, 13.186], [-4.963, 4.012, 13.19], [0.971, 6.021, 13.212], [-0.986, 2.014, 13.213], [1.997, 8.027, 13.991], [-0.008, 4.015, 14.026], [-1.032, 7.059, 14.009], [-7.0, 4.983, 14.011], [-2.01, 10.031, 14.037], [-5.036, 9.02, 14.092], [-2.996, 3.02, 14.094], [-4.017, 6.02, 14.119], [-3.522, 9.535, 14.98], [-4.512, 2.505, 14.987], [1.492, 4.509, 14.994], [-1.508, 3.523, 14.996], [-2.522, 6.529, 15.002], [-5.512, 5.511, 15.007], [0.482, 7.538, 14.993], [-0.498, 0.494, 14.992], [-0.515, 5.528, 15.768], [0.503, 2.506, 15.769], [-1.519, 8.533, 15.775], [-6.516, 3.506, 15.778], [2.492, 6.531, 15.784], [-2.507, 1.501, 15.786], [-4.518, 7.531, 15.8], [-3.517, 4.509, 15.801], [-0.506, 0.505, 17.619], [-3.518, 9.529, 17.62], [-4.516, 2.512, 17.624], [0.491, 7.525, 17.619], [1.492, 4.515, 17.619], [-5.52, 5.515, 17.627], [-2.514, 6.525, 17.627], [-1.507, 3.516, 17.617], [2.496, 6.522, 18.374], [-4.519, 7.527, 18.377], [-1.513, 8.528, 18.376], [-0.508, 5.522, 18.375], [0.496, 2.511, 18.373], [-6.524, 3.51, 18.376], [-3.514, 4.515, 18.378], [-2.511, 1.507, 18.376], [-4.017, 11.031, 19.413], [-3.016, 8.029, 19.414], [-0.006, 9.026, 19.416], [0.994, 6.022, 19.416], [-6.024, 7.023, 19.41], [-5.019, 4.014, 19.413], [-2.009, 5.02, 19.409], [-1.009, 2.009, 19.411], [-5.024, 9.026, 20.169], [-4.018, 6.017, 20.166], [-1.01, 7.025, 20.173], [-0.008, 4.016, 20.163], [-7.024, 5.018, 20.166], [-2.008, 10.031, 20.17], [-3.013, 3.013, 20.161], [1.998, 8.024, 20.17]]}}], "notes_on_the_results": {"notes": ["in cell 1 the two interfaces together are rich in the semiconductor's anions, as the search could choose among a face's endings and add atoms; a real contact with fewer to draw on could have another barrier", "the search could add or remove atoms at the chemical potentials given, as if from a reservoir, and the interface energy includes what that gained; had the two crystals been their only source, with pure elements left over, the same cells would give 2.28 J/m², or less if those elements reacted in turn", "the calculated gap is 0.2 to 0.4 eV narrower than the measured one"]}, "run_times": ["structure search with the learned potential PET-MAD, 3 runs (180 to 191 atoms): 734 to 937 s each on 16 vCPUs (AMD EPYC).", "r²SCAN relaxation in our DFT code (184 atoms): 399 s on 16 vCPUs (AMD EPYC).", "r²SCAN single point in our DFT code (184 atoms): 608 s on 60 vCPUs (AMD EPYC)."]}